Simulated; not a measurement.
{"formula": "MgAl2O4", "space_group": "Pnma", "property": "point defect", "of": {"defect": "interstitial Mg"}, "method": {"name": "HSE06 supercell at one k-point, with the atoms held where r²SCAN left them after a search in PBEsol, and corrected for its size", "program": "VASP 6.6.1, with our DFT code for the band gap and the permittivities, and pydefect 0.10.1 for the correction", "known_error": "This sort of defect wasn't checked systematically, but donors' levels deeper than 0.1 eV were 0.3 eV from measured ones on average, and anion vacancies' 0.5 eV."}, "notes": ["Charges from +2 to 0 were calculated, in a supercell of 112 atoms whose images lie 10.3 Å apart. There, at one mean-value k-point, away from Γ, VASP relaxed 17 defect structures with PBEsol, and then, with r²SCAN, the best at each charge that the defect held. A relaxation stops, often at its first step in the second functional, once it is predicted to gain under 4 meV more in the first or 8 meV in the second, and that gain is counted. One that runs out of steps may have up to 50 meV left. The size correction (after Kumagai and Oba) uses a static permittivity of 12 to 20 by axis.", "Only its likeliest places were calculated, so a lower one may have been missed. Only the nearest neighbours are listed, so longer bonds may be left out.", "The remaining notes are on the crystal's structure and ground state.", "The measured crystal that matches it was made under high pressure, and may be only metastable at normal pressure.", "A real form can lie above another if it is made at high pressure or temperature. DFT can also misrank two forms, as r²SCAN puts rutile above anatase, and hcp Co above bcc.", "The gap in r²SCAN is typically 20 to 30% too narrow, by our tests."], "caution": "Some of these results are doubtful; see the notes after them.", "structure": {"cell": {"a": 8.661, "b": 2.784, "c": 9.932}, "sites": [["Mg", "4c", 0.2451, 0.25, 0.1524], ["Al", "4c", 0.0585, 0.25, 0.3834], ["Al", "4c", 0.0868, 0.25, 0.8967], ["O", "4c", 0.0883, 0.25, 0.5706], ["O", "4c", 0.2992, 0.25, 0.8315], ["O", "4c", 0.3799, 0.25, 0.5292], ["O", "4c", 0.4638, 0.25, 0.2838]], "relaxed_in": "r²SCAN", "starting_structure": "a measured one from the Crystallography Open Database"}, "values": {"host_band_gap_eV": 7.13, "stable_charges": [2, 1, 0], "further_charges_may_be_stable": true, "transition_levels": [{"charges": "+2/+1", "above_valence_band_eV": 5.34, "below_conduction_band_eV": 1.79}, {"charges": "+1/0", "above_valence_band_eV": 5.85, "below_conduction_band_eV": 1.28}]}, "ground_state": {"method": "r²SCAN", "program": "our DFT code", "energy_above_hull_meV_per_atom": 90, "magnetic_order": "none"}, "notes_on_the_results": {"notes": ["VASP then ran HSE06 on three of the defect's structures and on the perfect cell, with the atoms held. Those are the states that were stable in r²SCAN or might become so, and the hybrid hasn't tested any other charge. The valence-band top is the perfect cell's highest level, moved by r²SCAN's step from its k-point to the true top, and the gap of 7.1 eV is HSE06's by our DFT code.", "As the Fermi level rises through the gap, the defect's charge goes from +2 to +1, then 0. (+2/+1) lies 5.34 eV above the valence-band top and 1.79 eV below the conduction-band bottom. (+1/0) lies 5.85 eV above the valence-band top and 1.28 eV below the conduction-band bottom. No negative state was found to be stable in the gap.", "Counting from the valence-band top, the study from r²SCAN's energies, in the same gap, has (+2/+1) at 5.43 eV; (+1/0) at 6.11 eV.", "At a charge of +2, it has 5 O at 1.84 to 1.97 Å and 1 Mg at 2.23 Å. At a charge of +1, with one unpaired electron and 56% of the atoms' spin on one Mg and one Al, it has 6 O at 2.00 to 2.10 Å, and one Al atom has moved 2.7 Å away from it. At a charge of 0, it has 6 O at 2.02 to 2.09 Å, and one Al atom has moved 2.6 Å away from it.", "No run was made at a negative charge, since the search stops where PBEsol shows no level of the defect's own for more electrons, so such a state isn't ruled out. At charges of +2 and 0, eight of the structures began with this Mg exchanged with a nearby Al. Low-lying results were relaxed at neighbouring charges too. The promising ones were relaxed with r²SCAN too, and were to count only where they lay over 0.05 eV below the best other structure. In VASP's runs with r²SCAN, those led to a lower structure than the rest of the search did, by 0.57 eV at +1 and 1.34 eV at 0. At +1 and 0 this Mg has taken the place of one Al, and lies 0.12 to 0.15 Å from that site. So the defect is there really Mg on Al's site, with an interstitial Al 2.74 to 2.79 Å away. At +1 that Al has 5 O at 1.82 to 1.88 Å. No barrier between the forms was calculated, so a higher one may persist, with other levels. Not every stable charge has that form, and a level between two forms holds only in equilibrium, since the atoms have to change places. Once this Mg has the site of one Al, and that atom lies about 3.2 Å away or more, the two are taken as separate defects, and aren't counted here. Those may together cost less.", "HSE06 often makes so wide a gap too narrow, by a few tenths of an eV or, in the widest, by over 2 eV, so levels may lie further from one edge or both than is given, and one just inside the true gap may be missed.", "The remaining notes are on the crystal's structure and ground state.", "The crystal lies 90 meV per atom above another structure of this formula, a measured one (COD 9005807) in space group Fd-3m."]}, "run_times": {"this_property": ["Our DFT code, r²SCAN single point (28 atoms, 40 k-points): 9 s on 4 vCPUs (AMD EPYC).", "Our DFT code, HSE06 single point (28 atoms, 24 k-points): 32 s on 16 vCPUs (AMD EPYC).", "Our DFT code, r²SCAN single point with band energies (28 atoms, 108 k-points, bands at 4 k-points): 39 s on 4 vCPUs (Intel Xeon).", "Our DFT code, r²SCAN DFPT Γ-point phonons, permittivity and Born charges with their ground state (28 atoms, 40 k-points, further k-points of its own for the field's response): 45 s on 16 vCPUs (AMD EPYC).", "pydefect, finite-size charge corrections, 16 runs: 2 to 5 s each on 4 vCPUs, summing to 44 s.", "Its runs, timed or not, include those on the perfect crystal, and the semilocal search for the defect's structures."]}}